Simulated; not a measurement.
{"material": "amorphous Ti₆₉N₃₁", "nominal_atomic_percent": {"N": 31.0, "Ti": 69.0}, "how_its_cells_were_made": "The learned potential PET-MAD-S 1.6 cooled 6 melts of about 101 atoms (starting temperature 2700 to 2900 K) at 180 to 580 K/ps, with its pressure corrected to DFT's, to 45% of their starting temperature, and then to 300 K in a few ps. VASP, in r²SCAN at one k-point, without spin, then relaxed each glass's atoms and volume at 0 K. Springs keep nitrogen atoms from pairing while a cell is hot, so a real melt might lose that nitrogen as gas. So fast a quench leaves more disorder than a real glass has, and the composition may really crystallise or unmix.", "cell": "Number 2 of 3. One cell's values scatter about the glass's.", "atoms_in_the_cell": {"N": 30, "Ti": 67}, "structure": {"method": "A learned potential's quench, relaxed in r²SCAN by VASP.", "cubic_cell_side_angstrom": 10.796, "positions_angstrom": {"N": [[4.86, 2.94, 3.34], [5.24, 0.98, 5.12], [5.24, 4.92, 8.58], [7.12, 4.26, 3.91], [1.67, 3.81, 9.55], [2.91, 0.77, 6.5], [0.52, 9.91, 7.1], [6.08, 1.34, 10.3], [3.44, 4.11, 0.76], [5.25, 8.42, 1.16], [4.17, 2.46, 8.45], [6.37, 6.25, 5.17], [3.02, 9.58, 10.27], [10.19, 1.3, 10.5], [8.41, 2.81, 1.65], [1.37, 2.65, 2.24], [0.62, 7.12, 8.41], [7.26, 9.33, 7.21], [9.25, 6.88, 5.13], [8.68, 3.0, 5.59], [4.78, 10.33, 8.46], [2.51, 7.12, 1.07], [3.69, 10.03, 3.17], [7.18, 9.23, 10.22], [10.47, 6.04, 1.23], [1.89, 0.97, 9.28], [5.49, 8.86, 5.19], [0.19, 8.67, 10.66], [8.15, 6.27, 10.29], [2.34, 6.94, 4.98]], "Ti": [[6.8, 10.52, 5.38], [8.12, 2.2, 7.37], [3.54, 2.26, 5.04], [10.46, 3.5, 6.53], [6.31, 5.45, 10.18], [4.87, 2.52, 0.73], [2.6, 10.16, 8.07], [1.91, 2.45, 0.24], [6.83, 6.13, 3.13], [10.63, 0.87, 8.61], [0.63, 7.82, 1.64], [7.18, 7.69, 0.81], [8.97, 3.55, 3.52], [3.1, 3.68, 2.63], [9.87, 6.61, 7.14], [2.09, 7.78, 9.9], [6.57, 2.54, 5.0], [8.18, 1.99, 10.56], [0.91, 2.65, 4.18], [8.28, 9.32, 3.04], [4.48, 6.26, 1.08], [1.18, 10.46, 10.75], [4.95, 8.79, 9.96], [7.45, 7.88, 5.55], [9.14, 9.95, 0.04], [9.03, 10.15, 6.98], [0.34, 6.11, 4.87], [6.12, 2.92, 8.99], [8.91, 4.74, 0.82], [5.14, 4.68, 4.46], [10.25, 8.72, 5.25], [0.4, 4.66, 2.53], [10.7, 10.35, 3.1], [6.85, 10.73, 8.84], [6.57, 3.51, 2.19], [6.31, 10.57, 0.75], [1.42, 5.32, 8.27], [3.69, 4.1, 9.6], [2.47, 4.9, 5.6], [4.42, 7.12, 5.36], [8.2, 5.07, 5.46], [5.28, 8.87, 7.25], [6.39, 5.81, 7.17], [8.53, 4.88, 8.73], [4.05, 6.57, 8.28], [1.76, 7.8, 6.76], [9.27, 1.16, 4.89], [4.83, 1.1, 7.15], [7.72, 7.89, 8.77], [2.24, 2.36, 7.83], [3.96, 0.77, 9.87], [4.99, 0.94, 3.09], [3.92, 10.2, 5.2], [1.15, 0.27, 5.66], [10.67, 8.92, 8.63], [10.52, 3.42, 9.56], [10.36, 1.96, 1.6], [9.34, 6.8, 3.0], [5.45, 8.81, 3.14], [3.35, 9.04, 1.39], [2.71, 6.39, 3.05], [7.81, 1.02, 2.52], [10.11, 6.81, 10.15], [2.24, 0.7, 2.68], [2.09, 8.76, 3.99], [1.71, 5.35, 0.4], [4.49, 3.93, 6.95]]}}, "density": {"method": "The volume that VASP's r²SCAN gave after the learned potential's quench.", "known_error": "Against 31 measured amorphous metals it was 3% high on average, and its root-mean-square error in a change was 9%.", "g_per_cm3": 4.79}, "resistivity": {"method": "Calculated by the Kubo–Greenwood formula, in r²SCAN without spin, by our plane-wave PAW DFT code, at 500 eV on a shifted 3×3×3 mesh. The formula's delta function is broadened to a half-width of 0.1 eV at 1/e of its height. The conductivity is averaged over the axes. The structure is VASP's relaxed one, with no thermal motion, so the temperature enters only by the Fermi function. Spin–orbit coupling, localisation beyond the cell, and a real sample's impurities, voids and surfaces are left out.", "known_error": "It narrowly missed our bar on 93 measured amorphous metals with under 40% of Mn, Fe and Co. It was about 10% low on average, and the root-mean-square error of the logarithm was 26% (32% among films), against 53% for one constant. By a split made afterwards, the 71 that are based on transition metals give 21% against 28%, with 83% of clearly different pairs in the right order, where our bar is 85%. All ten that measure over 300 µΩ cm came out at 0.4 to 0.7 of that. Only one of the 93 held nitrogen, and none was a boride or phosphide of an early transition metal.", "cautions": ["Some of these results are doubtful; see the notes after them."], "at_300_k_microohm_cm": 215.0, "at_other_broadenings_microohm_cm": {"0.05 eV": 224.0, "0.2 eV": 206.0, "0.4 eV": 207.0}, "notes_on_the_results": {"cautions": ["In this cell, Bragg reflections are stronger than in most of our glasses, and such partial order can lower the resistivity.", "The ten checked alloys that were calculated at over 200 µΩ cm came out at 0.5 to 1.4 of their measured values, and mostly too low."]}}, "density_of_states": {"method": "Our sums over the same levels, in r²SCAN without spin, by our plane-wave PAW DFT code, each broadened by exp(−x²/s²) with s = 0.15 eV, and counting both spins.", "known_error": "It wasn't checked against measurements. A measured Sommerfeld coefficient is larger than the bare one, by the electrons' coupling to vibrations and spins.", "at_the_fermi_level_per_ev_and_atom": 0.73}, "run_times": ["r²SCAN ground state and Kubo–Greenwood sums in our DFT code (97 atoms): 158 s on 16 vCPUs (AMD EPYC)."]}